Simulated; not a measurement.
{"formula": "Ru2IrGa3", "space_group": "P4/mmm", "property": "Mössbauer parameters", "of": {"nucleus": "99Ru"}, "method": {"name": "r²SCAN", "program": "dft", "known_error": "In our tests its isomer shifts missed 11 measured ones by 0.06 mm/s on average, of a range of 1.9."}, "notes": ["The parameters are for atoms at rest. Velocities are for the γ ray of 89.4 keV. The coupling is eQVzz, for the excited level's tabulated quadrupole moment Q of +231 mb (Stone, IAEA, INDC(NDS)-0833, 2021).", "The isomer shift is against Ru metal, from the density at the nucleus by a straight line that is fitted to the measured shifts of 11 sites. Four of those are complex ions, which we calculated in salts of our own choice. We haven't compared this nucleus's calculated couplings with measured ones.", "Spin–orbit coupling is left out, which can move the gradients at and beside Ir. In our tests it moved some heavy elements' by next to nothing, and Bi's in Bi₂Se₃ by over half."], "structure": {"cell": {"a": 2.998, "c": 9.051}, "sites": [["Ru", "2g", 0, 0, 0.3336], ["Ir", "1a", 0, 0, 0], ["Ga", "1d", 0.5, 0.5, 0.5], ["Ga", "2h", 0.5, 0.5, 0.1728]], "relaxed_in": "r²SCAN", "starting_structure": "a calculated one from the Alexandria database"}, "values": {"sites": {"Ru": {"isomer_shift_mm_per_s": -0.6, "quadrupole_coupling_mm_per_s": 0.07, "Vzz_1e21_V_per_m2": 0.87, "asymmetry": 0, "Vzz_axis": "along c"}}}, "ground_state": {"method": "r²SCAN", "program": "dft", "energy_above_hull_meV_per_atom": 20, "magnetic_order": "none"}, "notes_on_the_results": {"notes": ["By Löwdin's projections, Ru's d orbitals hold 7.56 electrons, and dxy + dx²−y² − (dxz + dyz)/2 − dz² is −0.01, with z along the axis of Vzz. These counts move charge from anions to cations, so they compare only between sites with like neighbours, and to about 0.03 electron. A positive imbalance makes Vzz more positive, but uneven p orbitals, which aren't counted, often outweigh it."]}, "run_times": {"this_property": ["r²SCAN single point with electric field gradients (6 atoms, 4,704 k-points): 10 s on 16 vCPUs (AMD EPYC).", "r²SCAN single point with electric field gradients (6 atoms, 2,250 k-points): 16 s on 4 vCPUs (AMD EPYC).", "r²SCAN single point (6 atoms, 1,152 k-points): 16 s on 4 vCPUs (AMD EPYC).", "Together these used 4.8 vCPU-minutes."]}}